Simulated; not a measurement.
{"formula": "BaEuMnS3", "space_group": "Cmcm", "property": "orbital make-up of the electronic states", "method": {"name": "r²SCAN+rVV10, with Löwdin's projections of the states", "program": "our DFT code", "known_error": "In our tests on 61 crystals, our DFT code and VASP agreed within 0.05 eV on a centre and 1 point on a share nine times in ten, but another choice of orbitals often changes a share by 10 to 60% of itself, and typically moves a centre by 0.1 eV, or by 0.3 for an early metal's d and 0.7 for a metal's p."}, "notes": ["Our DFT code projects the states on free atoms' orbitals, made orthogonal by Löwdin's method, and our own script averages over energy, so counts and shares are approximate.", "A shell's centre is the mean energy of the middle 80% of its filled states, over all its element's atoms, and its marks are the means around their 10% and 90% points. Its count includes its share of the bonds, so a formally empty shell has one too.", "Energies are from the Fermi level, and states are counted down to −12 eV, or −17 for Ba 5p, Eu 5d and S 3p. A shell may have gaps between its marks, so its centre is a mean and needn't be a level. Weight in a distant band can pull a mark far out, and the centre too.", "Densities of states are of both spins, and are converged to about 5%, except beside narrow peaks and in dips. Those at the Fermi level are averaged over about 0.1 eV, so beside a steep edge they take in its tail.", "The rest of the states lies in shells that aren't named, such as most elements' outer s, or in no orbital, as between the atoms. Most metals' empty p shells aren't projected on, so their neighbours' counts and shares take in part of that weight.", "The empty d shell of Ba is projected on for the shares, and not for the counts.", "The d shells of Ba and Eu are wide enough to take in part of the neighbours' states, so their weight in the filled states and at the Fermi level can be too high.", "These states are calculated without spin–orbit coupling, which would split Ba 5p and Eu 4f.", "The remaining notes are on the crystal's structure and ground state.", "r²SCAN can make the volume of a compound of divalent Eu 5% too small.", "r²SCAN+rVV10 can give a metal moments that are too large, or that the real one lacks, and can choose the wrong order."], "caution": "Some of these results are doubtful; see the notes after them.", "structure": {"cell": {"a": 4.15, "b": 13.636, "c": 10.823}, "sites": [["Ba", "4c", 0, 0.2552, 0.25], ["Eu", "4a", 0, 0, 0], ["Mn", "4c", 0, 0.5326, 0.25], ["S", "4c", 0, 0.9329, 0.25], ["S", "8f", 0, 0.3637, 0.5755]], "relaxed_in": "r²SCAN+rVV10", "starting_structure": "a calculated one from the Open Quantum Materials Database"}, "values": {"filled_shells": {"Ba 5p": {"electrons_per_atom": 6.0, "centre_eV": -14.08, "lower_mark_eV": -14.8, "upper_mark_eV": -13.0}, "Eu 5d": {"electrons_per_atom": 1.6, "centre_eV": null, "lower_mark_eV": null, "upper_mark_eV": -2.4}, "Eu 4f": {"electrons_per_atom": 6.8, "centre_eV": -0.22, "lower_mark_eV": -0.3, "upper_mark_eV": -0.1}, "Mn 3d": {"electrons_per_atom": 5.4, "centre_eV": -3.84, "lower_mark_eV": -5.2, "upper_mark_eV": -1.9}, "S 3p": {"electrons_per_atom": 5.0, "centre_eV": -3.8, "lower_mark_eV": -5.3, "upper_mark_eV": -2.3}}, "states_at_the_fermi_level_per_eV_per_atom": 0.24, "mean_states_per_eV_per_atom_in_ranges_from_the_fermi_level": {"−1.5 to 0 eV": 0.78, "−0.3 to 0 eV": 3.61, "0 to 0.3 eV": 0.1, "0 to 1.5 eV": 0.37}, "shares_at_the_fermi_level_percent": {"Eu 4f": 89, "Mn 3d": 4, "Eu 5d": 3, "S 3p": 2, "Ba 5d": 1, "the rest": 1}, "states_at_the_fermi_level_per_eV_per_atom_of_its_element": {"Ba 5d": 0.018, "Eu 5d": 0.045, "Eu 4f": 1.27, "Mn 3d": 0.057, "S 3p": 0.009}}, "ground_state": {"method": "r²SCAN+rVV10", "program": "our DFT code", "energy_above_hull_meV_per_atom": 50, "magnetic_order": "ferrimagnetic", "kind_of_order_is_decided_in_this_method": false}, "notes_on_the_results": {"notes": ["Part of Eu 5d lies far down, among the s bands, which pull its lower mark down to −13.7 eV, and can pull its centre too, which comes out at −5.64 eV, so neither is given as a value.", "Averaged over about 0.1 eV, the curve that gives the ranges' means has 0.590 at its own Fermi level, so the figures at the Fermi level depend much on how the states are smeared and sampled.", "Within 1.5 eV of the Fermi level the density of states, per eV and atom and averaged over about 0.1 eV, is highest (4.57) at −0.20 eV. It stays above half of that from −0.33 to −0.08 eV. Unaveraged, it is under 0.002, as in a gap or a very light band, from about −1.40 to −0.35 eV.", "The remaining notes are on the crystal's structure and ground state.", "The magnetic order is undecided, since the lowest states are too close to rank with confidence.", "r²SCAN puts europium's filled 4f states too high, which often closes a gap, and then makes its magnetic order unreliable. In that functional the crystal's electrons nearly fill whole bands, so the real one may well be a semiconductor."]}, "run_times": {"this_property": ["Our DFT code, r²SCAN+rVV10 single point with density of states, 2 runs (12 atoms, 324 k-points, 1,734-point k-mesh for the density of states, spin-polarised): 3.6 to 3.8 min each on 16 vCPUs (Intel Xeon).", "Of these, the runs added for the analysis of the shells (methods run: r²SCAN+rVV10) used 57 vCPU-minutes.", "Of these, the runs added for the analysis of the Fermi level (methods run: r²SCAN+rVV10) used 61 vCPU-minutes.", "A calculation may also rest on runs that weren't added for it."]}}